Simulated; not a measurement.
{"formula": "C4H14Cl4HgN2", "space_group": "P2_1/c", "property": "band gap under pressure", "method": {"name": "r²SCAN+rVV10, from cells of slightly less and more volume with the shape and atoms relaxed, at 0 K", "program": "dft", "known_error": "In our tests of r²SCAN on nine mostly stiff crystals without moments, the gap's dE/d ln V was on average 1.0 eV from the measured one and its dE/dP 7 meV per GPa, though a soft crystal's error per GPa can be many times that."}, "notes": ["Its molecules, chains or layers are only weakly bound to one another, so the modulus, and any slope per GPa, is rough.", "The slopes leave out spin–orbit coupling, which can change them.", "The remaining notes are on the crystal's structure and ground state.", "The gap in r²SCAN+rVV10 is typically 20 to 30% too narrow, by our tests."], "caution": "Some of these results are doubtful; see the notes after them.", "structure": {"cell": {"a": 9.042, "b": 7.656, "c": 7.957, "beta": 103.21}, "sites": [["N", "4e", 0.2199, 0.0356, 0.5626], ["H", "4e", 0.1494, 0.045, 0.6469], ["H", "4e", 0.1601, 0.5249, 0.9519], ["H", "4e", 0.2445, 0.163, 0.5352], ["H", "4e", 0.3176, 0.6957, 0.1699], ["H", "4e", 0.4006, 0.6428, 0.8958], ["H", "4e", 0.4141, 0.5044, 0.2605], ["H", "4e", 0.4498, 0.181, 0.4242], ["Hg", "2a", 0, 0, 0], ["C", "4e", 0.3586, 0.5683, 0.1401], ["C", "4e", 0.4633, 0.5858, 0.0174], ["Cl", "4e", 0.0389, 0.7346, 0.7711], ["Cl", "4e", 0.2789, 0.0521, 0.0587]], "relaxed_in": "r²SCAN+rVV10", "starting_structure": "a measured one from the Crystallography Open Database"}, "values": {"gap_slope_with_pressure_meV_per_GPa": -57.8, "gap_slope_with_log_volume_eV": 1.25, "least_direct_gap_slope_with_log_volume_eV": 0.92, "hydrostatic_bulk_modulus_GPa": 21.6}, "ground_state": {"method": "r²SCAN+rVV10", "program": "dft", "energy_above_hull_meV_per_atom": 45, "band_gap_eV": 2.6, "band_gap_with_spin_orbit_eV": 2.56, "magnetic_order": "none"}, "notes_on_the_results": {"notes": ["With 2% less and more volume (steps of 0.02 in ln V), and the shape and atoms relaxed, the pressure changes by +0.46 and −0.40 GPa, which is a bulk modulus of 21.6 GPa. Each 1% of volume changes a by 0.25%, b by 0.34% and c by 0.37%, and the angles too.", "The r²SCAN+rVV10 gap changes by −24 meV when squeezed and by +26 meV when stretched, so dE/d ln V is 1.25 eV and dE/dP is −57.8 meV per GPa.", "The least direct gap changes by −17 meV when squeezed and by +20 meV when stretched, so its dE/d ln V is 0.92 eV and its dE/dP is −42.8 meV per GPa.", "A slope of under 1 eV in the volume is within the method's error, so even its sign is unsure."]}, "run_times": {"this_property": ["r²SCAN+rVV10 relaxation in a fixed cell, 7 runs (50 atoms, 80 k-points): from 18 s (1 step) to 54 s (7 steps) on 16 vCPUs (AMD EPYC), summing to 4.0 min.", "r²SCAN+rVV10 single point with band energies, 3 runs (50 atoms, 3×3×3 k-mesh): from 14 s to 19 s (both of those: bands at 45 k-points) on 16 vCPUs (AMD EPYC), summing to 49 s.", "Together these used 76 vCPU-minutes."]}}